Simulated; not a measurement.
{"formula": "CaCo2(PO4)2", "space_group": "P-1", "property": "orbital make-up of the electronic states", "method": {"name": "r²SCAN+U (U = 2.3 eV on Co), with Löwdin's projections of the states", "program": "our DFT code", "known_error": "In our tests on eleven compounds of Cr to Ni, VASP's U, which acts on other orbitals than our DFT code's, gave the d states 1 to 9 points more of the valence edge, in one made the lowest empty state another band's, and moved the d states' centre up by up to 0.4 eV and the anion's p down by up to 0.6 in the five where those were compared, while another choice of orbitals often changes a share by 10 to 60% of itself."}, "notes": ["Our DFT code projects the states on free atoms' orbitals, made orthogonal by Löwdin's method, and our own script averages over energy, so counts and shares are approximate.", "A shell's centre is the mean energy of the middle 80% of its filled states, over all its element's atoms, and its marks are the means around their 10% and 90% points. Its count includes its share of the bonds, so a formally empty shell has one too.", "What a shell has below the lowest energy that is counted, as in the 2s bands of N, O and F, is left out, so its count can be short.", "Energies are from the valence-band top, and states are counted down to −12 eV. A shell may have gaps between its marks, so its centre is a mean and needn't be a level. Weight in a distant band can pull a mark far out, and the centre too.", "The U lowers the filled states of the shell that it acts on and raises the empty ones, so these figures depend on its size.", "The shares of the highest filled and the lowest empty state are means over any states that are degenerate with them. Those within 0.3 eV can differ, since a flatter band nearby can outweigh that state.", "The rest of the states lies in shells that aren't named, such as most elements' outer s, or in no orbital, as between the atoms. Most metals' empty p shells aren't projected on, so their neighbours' counts and shares take in part of that weight.", "The empty d shell of Ca is projected on for the shares, and not for the counts.", "The d shell of Ca is wide enough to take in part of the neighbours' states, so its weight in the filled states can be too high.", "The remaining notes are on the crystal's structure and ground state.", "In our tests on oxides, the gap in r²SCAN with a U missed measured ones by 0.5 eV on average, and was about as often too wide as too narrow.", "r²SCAN+U can choose the wrong magnetic order, or give one to a crystal that really has none."], "caution": "The crystal's structure or ground state is in some doubt; see the notes after the results.", "values": {"filled_shells": {"Co 3d": {"electrons_per_atom": 7.2, "centre_eV": -2.45, "lower_mark_eV": -5.4, "upper_mark_eV": -0.4}, "P 3p": {"electrons_per_atom": 1.0, "centre_eV": -5.63, "lower_mark_eV": -6.7, "upper_mark_eV": -2.9}, "O 2p": {"electrons_per_atom": 5.1, "centre_eV": -3.44, "lower_mark_eV": -6.8, "upper_mark_eV": -1.0}}, "shares_within_0.3_eV_of_the_valence_band_top_percent": {"Co 3d": 63, "O 2p": 35, "the rest": 1}, "shares_within_0.3_eV_of_the_conduction_band_bottom_percent": {"Co 3d": 89, "O 2p": 6, "P 3p": 1, "the rest": 4}, "shares_of_the_highest_filled_state_percent": {"Co 3d": 60, "O 2p": 38, "the rest": 1}, "shares_of_the_lowest_empty_state_percent": {"Co 3d": 89, "O 2p": 4, "the rest": 6}}, "structure": {"cell": {"a": 4.979, "b": 8.469, "c": 8.99, "alpha": 113.88, "beta": 102.62, "gamma": 94.56}, "sites": [["Ca", "2i", 0.2252, 0.2327, 0.0563], ["Co", "2i", 0.1582, 0.4203, 0.7153], ["Co", "2i", 0.3742, 0.1088, 0.4128], ["P", "2i", 0.1114, 0.7831, 0.696], ["P", "2i", 0.3149, 0.7059, 0.1772], ["O", "2i", 0.0073, 0.381, 0.2891], ["O", "2i", 0.0067, 0.3313, 0.8558], ["O", "2i", 0.0341, 0.9418, 0.8278], ["O", "2i", 0.0543, 0.2272, 0.4785], ["O", "2i", 0.3826, 0.7516, 0.0421], ["O", "2i", 0.4263, 0.7944, 0.71], ["O", "2i", 0.4353, 0.8667, 0.3549], ["O", "2i", 0.4345, 0.5499, 0.1948]], "relaxed_in": "r²SCAN+U (U = 2.3 eV on Co)", "starting_structure": "a guess, made by putting other elements into another crystal's structure, and relaxing or resizing it with learned potentials"}, "ground_state": {"method": "r²SCAN+U", "program": "our DFT code", "energy_above_hull_meV_per_atom": 0, "magnetic_order": "ferrimagnetic"}, "notes_on_the_results": {"notes": ["The remaining notes are on the crystal's structure and ground state.", "Its opposed Co moments are equal, as in an antiferromagnet, and it counts as ferrimagnetic only because no symmetry relates their sites.", "The electrons with a U may settle in several states, and this is the lowest that a search found in this cell."]}, "run_times": {"this_property": ["Our DFT code, r²SCAN+U single point with density of states, 2 runs (26 atoms, 96 k-points, 672-point k-mesh for the density of states, spin-polarised): 3.5 to 3.8 min each on 16 vCPUs (AMD EPYC).", "Of these, the runs added for the analysis of the shells (methods run: r²SCAN+U) used 57 vCPU-minutes.", "Of these, the runs added for the analysis of the band edges (methods run: r²SCAN+U) used 60 vCPU-minutes.", "A calculation may also rest on runs that weren't added for it."]}}